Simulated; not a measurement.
{"formula": "LaFeO3", "space_group": "R-3c", "property": "shifts of the vibrations at Γ with pressure", "method": {"name": "harmonic modes at Γ, from force constants by displacements in r²SCAN+U, in cells with 2% less and more volume, with the shape and atoms relaxed, in the same magnetic order", "program": "The DFT code, with our own scripts for the modes and their slopes", "known_error": "We haven't tested a magnet's slopes against measurement, but in 14 insulators without moments, half of 62 measured slopes, all under 10 cm⁻¹ per GPa, were met within 0.4."}, "notes": ["A Grüneisen parameter is −d ln ν/d ln V, and a slope is that times the frequency over the bulk modulus, both at zero pressure and 0 K.", "A line whose frequency is imaginary or zero is given no shift.", "In our tests, two codes' Grüneisen parameters differed by up to 0.15 for lines above 170 cm⁻¹, and mostly by up to 0.4 for those from 90 to 150, and none under 90 was compared. For a line near 90 cm⁻¹ that pressure softens fast, they were −5.9 and −4.4.", "Polar modes are taken at their transverse frequencies.", "A negative frequency is an imaginary one.", "The remaining notes are on the crystal's structure and ground state.", "A real form can lie above another if it is made at high pressure or temperature. DFT can also misrank two forms, as r²SCAN puts rutile above anatase, and hcp Co above bcc.", "In our tests on oxides, the gap in r²SCAN with a U missed measured ones by 0.5 eV on average, and was about as often too wide as too narrow.", "r²SCAN+U can choose the wrong magnetic order, or give one to a crystal that really has none."], "caution": "Some of these results are doubtful; see the notes after them.", "values": {"highest_mode_slope_cm-1_per_GPa": 6.1, "highest_mode_gruneisen_parameter": 1.6, "least_gruneisen_parameter_of_modes_from_50_cm-1": 0.32, "modes": [{"frequency_cm-1": -22, "symmetry": "Eg", "allowed_in": "Raman", "gruneisen_parameter": null, "slope_cm-1_per_GPa": null, "kinetic_energy_and_motion": "O 80%, La 20%"}, {"frequency_cm-1": 94, "symmetry": "A2u", "allowed_in": "infrared", "gruneisen_parameter": 8.3, "slope_cm-1_per_GPa": 4.3, "kinetic_energy_and_motion": "O 51%, La 38%"}, {"frequency_cm-1": 104, "symmetry": "A2g", "allowed_in": "neither Raman nor infrared", "gruneisen_parameter": 4.5, "slope_cm-1_per_GPa": 2.6, "kinetic_energy_and_motion": "La 98%"}, {"frequency_cm-1": 148, "symmetry": "Eu", "allowed_in": "infrared", "gruneisen_parameter": 2.5, "slope_cm-1_per_GPa": 2.0, "kinetic_energy_and_motion": "O 54%, La 30%, Fe 16%"}, {"frequency_cm-1": 170, "symmetry": "Eg", "allowed_in": "Raman", "gruneisen_parameter": 0.76, "slope_cm-1_per_GPa": 0.7, "kinetic_energy_and_motion": "La 80%, O 20%"}, {"frequency_cm-1": 225, "symmetry": "Eu", "allowed_in": "infrared", "gruneisen_parameter": 1.2, "slope_cm-1_per_GPa": 1.5, "kinetic_energy_and_motion": "O 55%, Fe 35%"}, {"frequency_cm-1": 261, "symmetry": "A2u", "allowed_in": "infrared", "gruneisen_parameter": 0.99, "slope_cm-1_per_GPa": 1.4, "kinetic_energy_and_motion": "Fe 62%, O 33%"}, {"frequency_cm-1": 297, "symmetry": "Eu", "allowed_in": "infrared", "gruneisen_parameter": 1.54, "slope_cm-1_per_GPa": 2.5, "kinetic_energy_and_motion": "O 68%, Fe 31%"}, {"frequency_cm-1": 306, "symmetry": "A1g", "allowed_in": "Raman", "gruneisen_parameter": 0.32, "slope_cm-1_per_GPa": 0.5, "kinetic_energy_and_motion": "O 100%"}, {"frequency_cm-1": 310, "symmetry": "A1u", "allowed_in": "neither Raman nor infrared", "gruneisen_parameter": 1.41, "slope_cm-1_per_GPa": 2.4, "kinetic_energy_and_motion": "Fe 100%"}, {"frequency_cm-1": 315, "symmetry": "Eu", "allowed_in": "infrared", "gruneisen_parameter": 1.58, "slope_cm-1_per_GPa": 2.8, "kinetic_energy_and_motion": "Fe 93%"}, {"frequency_cm-1": 369, "symmetry": "A2g", "allowed_in": "neither Raman nor infrared", "gruneisen_parameter": 0.74, "slope_cm-1_per_GPa": 1.5, "kinetic_energy_and_motion": "O 98%"}, {"frequency_cm-1": 394, "symmetry": "A1u", "allowed_in": "neither Raman nor infrared", "gruneisen_parameter": 0.55, "slope_cm-1_per_GPa": 1.2, "kinetic_energy_and_motion": "O 100%"}, {"frequency_cm-1": 425, "symmetry": "Eg", "allowed_in": "Raman", "gruneisen_parameter": 1.13, "slope_cm-1_per_GPa": 2.7, "kinetic_energy_and_motion": "O 100%"}, {"frequency_cm-1": 452, "symmetry": "Eg", "allowed_in": "Raman", "gruneisen_parameter": 2.58, "slope_cm-1_per_GPa": 6.5, "kinetic_energy_and_motion": "O 100%; stretches Fe–O"}, {"frequency_cm-1": 515, "symmetry": "A2u", "allowed_in": "infrared", "gruneisen_parameter": 2.48, "slope_cm-1_per_GPa": 7.1, "kinetic_energy_and_motion": "O 96%; stretches Fe–O"}, {"frequency_cm-1": 560, "symmetry": "Eu", "allowed_in": "infrared", "gruneisen_parameter": 2.1, "slope_cm-1_per_GPa": 6.5, "kinetic_energy_and_motion": "O 97%; stretches Fe–O"}, {"frequency_cm-1": 684, "symmetry": "A2g", "allowed_in": "neither Raman nor infrared", "gruneisen_parameter": 1.6, "slope_cm-1_per_GPa": 6.1, "kinetic_energy_and_motion": "O 100%; stretches Fe–O"}], "bulk_modulus_GPa": 180, "percent_change_of_axes_for_1_percent_of_volume": {"a": 0.31, "c": 0.39}}, "measured": ["Measured on LaFeO3 (Pnma): bulk modulus 170 GPa (powder, 290 K, high-pressure neutron diffraction to 5.5 GPa).", "Measured on LaFeO3 (Pnma): bulk modulus 172 GPa (high-pressure diffraction)."], "structure": {"cell": {"a": 5.596, "c": 13.454}, "sites": [["La", "6a", 0, 0, 0.25], ["Fe", "6b", 0, 0, 0], ["O", "18e", 0.4301, 0, 0.25]], "relaxed_in": "r²SCAN+U (U = 2.5 eV on Fe)", "starting_structure": "a measured one from the Crystallography Open Database"}, "ground_state": {"method": "r²SCAN+U", "program": "dft", "energy_above_hull_meV_per_atom": 6, "magnetic_order": "antiferromagnetic"}, "notes_on_the_results": {"notes": ["The lowest frequency is too near zero to tell whether the crystal would distort, since for such a vibration a real one under 29 cm⁻¹ can't be told from an imaginary one.", "Its harmonic spectrum, by frozen waves, has a mode of 22i cm⁻¹ at Γ, so the crystal may distort at 0 K, and all of this is for the undistorted structure.", "The remaining notes are on the crystal's structure and ground state.", "The crystal lies 6 meV per atom above another structure of this formula, a measured one (COD 1561805) in space group Pnma."]}, "run_times": {"this_property": ["r²SCAN+U relaxation in a fixed cell, 5 runs (10 atoms, 7×7×7 k-mesh, spin-polarised): from 8 s (1 step) to 16 s (3 steps) on 16 vCPUs (AMD EPYC), summing to 55 s.", "r²SCAN+U finite-difference Γ-point phonons with their ground state, 3 runs (10 atoms, 5×5×5 k-mesh, spin-polarised): 2.1 to 2.5 min each on 16 vCPUs (Intel Xeon), summing to 6.7 min.", "Together these used 2.0 vCPU-hours."]}}